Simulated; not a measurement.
{"formula": "KLu(SO4)2", "space_group": "R-3", "property": "spin–orbit splittings at the band edges", "method": {"name": "r²SCAN with spin–orbit coupling", "program": "dft", "known_error": "In our tests on 11 semiconductors with no atom heavier than tellurium, r²SCAN's split-off energies were typically 5% under the measured ones (in Carrier and Wei, arXiv:cond-mat/0403409), while its gaps are usually too narrow, and its spin splittings have had only one test against measurement (Sakano et al., arXiv:1205.3005)."}, "notes": ["The bands, and so the gap, were made self-consistent with spin–orbit coupling, with no atom moved.", "The crystal has an inversion, which with time reversal keeps every level twofold, so no band's spins are split.", "r²SCAN puts lutetium's filled 4f level too high, so it may form the valence top here or mix into it, where a real crystal's doesn't.", "The remaining notes are on the crystal's structure and ground state.", "The gap in r²SCAN is typically 20 to 30% too narrow, by our tests."], "structure": {"cell": {"a": 5.059, "c": 23.001}, "sites": [["K", "3a", 0, 0, 0], ["Lu", "3b", 0, 0, 0.5], ["S", "6c", 0, 0, 0.2464], ["O", "6c", 0, 0, 0.3092], ["O", "18f", 0.0223, 0.2861, 0.2234]], "relaxed_in": "r²SCAN", "starting_structure": "a calculated one, made by putting other elements into a structure from the Materials Project or the Crystallography Open Database and relaxing it with the learned potential PET-OMat"}, "values": {"r²SCAN_gap_without_the_coupling_eV": 6.68, "r²SCAN_gap_with_the_coupling_eV": 6.65, "valence_top_at": "Γ", "conduction_bottom_at": "Γ", "valence_spin_splitting_meV": 0, "valence_spin_splitting_coefficient_α_eV_Å": 0, "conduction_spin_splitting_meV": 0, "conduction_spin_splitting_coefficient_α_eV_Å": 0}, "ground_state": {"method": "r²SCAN", "program": "dft", "energy_above_hull_meV_per_atom": 0, "magnetic_order": "none"}, "notes_on_the_results": {"notes": ["Without the coupling, neither edge is a threefold level that lies clear of the other bands, so no split-off energy is given."]}, "run_times": {"this_property": ["r²SCAN+SOC single point with band energies (12 atoms, 64 k-points, with a search for the band edges over many further k-points): 6 s on 16 vCPUs (AMD EPYC)."]}}